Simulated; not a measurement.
{"formula": "K2AlF5", "space_group": "P4/mmm", "property": "Seebeck coefficient against doping and temperature", "of": {"carriers": "electrons"}, "method": {"name": "Boltzmann equation at a constant relaxation time, on r²SCAN's bands with spin–orbit coupling", "program": "The DFT code and BoltzTraP2 26.3.1", "known_error": "In our only tests with gaps over 1 eV in r²SCAN, on three oxides and TiCoSb, whose gaps reach 2.2 eV, it fell short of all 14 measured coefficients, typically by a third."}, "notes": ["BoltzTraP2 interpolated the bands from 74 k-points that symmetry leaves distinct, and misses further points near the edges by about 1 meV.", "Each mass is that of one parabolic band with as many electrons and the same conductivity or Seebeck coefficient.", "The values without an axis are for grains of all orientations side by side.", "While one sign of carrier conducts, the coefficient depends on how the relaxation time changes with energy, and not on its length. The second set of values has scattering in proportion to the density of states, which in doped crystals missed measurements by more, nearly always falling short, and sometimes had the wrong sign.", "The highest power factor is sought among the dopings of 10¹⁷ to 10²¹ per cm³ that give the coefficient the carriers' own sign, and leave the Fermi level within 0.5 eV of the gap.", "Doping only moves the Fermi level in the static crystal's bands, which is crude at 10²¹ per cm³. Phonon drag and polarons are left out, and whether the crystal can be so doped or so heated isn't calculated.", "The remaining notes are on the crystal's structure and ground state.", "A real form can lie above another if it is made at high pressure or temperature. DFT can also misrank two forms, as r²SCAN puts rutile above anatase, and hcp Co above bcc.", "The gap of a halide in r²SCAN is typically 25 to 35% too narrow, by our tests."], "caution": "Some of these results are doubtful; see the notes after them.", "values": {"net_doping_per_cm3": [1e+18, 1e+19, 1e+20, 1e+21], "seebeck_coefficient_microvolt_per_K": {"300 K": [-437, -244, -86, null], "600 K": [-527, -331, -149, null], "900 K": [-580, -383, -194, null]}, "seebeck_coefficient_with_scattering_by_density_of_states_microvolt_per_K": {"300 K": [-388, -200, -59, null], "600 K": [-479, -284, -111, null], "900 K": [-531, -335, -151, null]}, "seebeck_coefficient_by_axis_microvolt_per_K": {"a": {"300 K": [-437, -244, -86, null], "600 K": [-527, -331, -150, null], "900 K": [-580, -383, -194, null]}, "c": {"300 K": [-437, -244, -86, null], "600 K": [-527, -330, -149, null], "900 K": [-580, -382, -194, null]}}, "conductivity_over_relaxation_time_1e18_per_ohm_m_s": {"300 K": [0.043, 0.43, 4.2, null], "600 K": [0.042, 0.42, 4.2, null], "900 K": [0.041, 0.41, 4.1, null]}, "conductivity_over_relaxation_time_by_axis_1e18_per_ohm_m_s": {"a": {"300 K": [0.044, 0.44, 4.3, null], "600 K": [0.043, 0.43, 4.3, null], "900 K": [0.043, 0.42, 4.2, null]}, "c": {"300 K": [0.041, 0.41, 4.0, null], "600 K": [0.04, 0.4, 3.9, null], "900 K": [0.039, 0.39, 3.8, null]}}, "fermi_level_above_the_conduction_band_bottom_eV": {"300 K": [-0.07, 0.0, 0.12, null], "600 K": [-0.19, -0.06, 0.1, null], "900 K": [-0.33, -0.15, 0.06, null]}, "conductivity_mass_in_electron_masses": {"300 K": [0.65, 0.65, 0.67, null], "600 K": [0.67, 0.67, 0.68, null], "900 K": [0.68, 0.68, 0.69, null]}, "seebeck_mass_in_electron_masses": {"300 K": [0.65, 0.65, 0.65, null], "600 K": [0.65, 0.65, 0.65, null], "900 K": [0.65, 0.65, 0.66, null]}, "highest_power_factor_over_relaxation_time_1e10_W_per_m_K2_s": {"300 K": 3.4, "600 K": 9.3, "900 K": 17}, "doping_at_that_power_factor_per_cm3": {"300 K": 5e+19, "600 K": 1e+20, "900 K": 2e+20}, "seebeck_coefficient_at_that_power_factor_microvolt_per_K": {"300 K": -130, "600 K": -131, "900 K": -134}, "gap_of_these_bands_eV": 7.44}, "structure": {"cell": {"a": 5.901, "c": 3.69}, "sites": [["K", "2e", 0, 0.5, 0.5], ["Al", "1a", 0, 0, 0], ["F", "1b", 0, 0, 0.5], ["F", "4j", 0.2142, 0.2142, 0]], "relaxed_in": "r²SCAN", "starting_structure": "a measured one from the Crystallography Open Database"}, "ground_state": {"method": "r²SCAN", "program": "dft", "energy_above_hull_meV_per_atom": 10, "magnetic_order": "none"}, "notes_on_the_results": {"notes": ["The bands have a gap of 7.44 eV, against a gap of 7.44 eV without spin–orbit coupling.", "Within 0.3 eV of their bottom, the conduction bands have minima at Γ (one valley).", "A null Seebeck coefficient at one doping is where the Fermi level would lie over 0.5 eV beyond the gap, which wasn't calculated.", "The remaining notes are on the crystal's structure and ground state.", "The crystal lies 10 meV per atom above another structure of this formula, one built by analogy with a form of K₂FeF₅, in space group Pnma."]}, "run_times": {"this_property": ["r²SCAN+SOC single point with band energies, 2 runs (8 atoms, 72 k-points): 7 s (bands at 42 k-points) and 9 s (bands at 52 k-points) on 16 vCPUs.", "r²SCAN+SOC single point with band energies (8 atoms, 72 k-points, bands at 16 k-points): 11 s on 4 vCPUs (AMD EPYC).", "BoltzTraP2, band interpolation and Boltzmann transport (8 atoms, 9 bands, 74 irreducible k-points): 6 s on 4 vCPUs (AMD EPYC).", "BoltzTraP2, band interpolation and search for valleys (8 atoms, 9 bands, 74 irreducible k-points): 2 s on 4 vCPUs (AMD EPYC).", "Together these used 5.5 vCPU-minutes."]}}